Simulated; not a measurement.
{"formula": "CoGaAl", "space_group": "Pnma", "property": "electron–phonon coupling and superconductivity", "method": {"name": "Harmonic phonons and their coupling to the electrons by linear response in r²SCAN, without spin–orbit coupling, and then the isotropic Eliashberg equations, with an assumed μ* of 0.13, the conventional value (arXiv:cond-mat/9604124), which we take at the phonons' root mean square energy", "program": "dft", "known_error": "In our tests on 39 superconductors it gave 0.3 to 5.5 times the measured transition temperature, and typically 1.3 times, on 20 its λ was typically 1.5 times the value inferred from experiment, and a few metals that hardly superconduct, or don't, got transitions of up to 12 K."}, "notes": ["The mesh of phonons stands for a supercell 11 Å wide. The electrons' smearing of 0.4 eV, with which the phonons were calculated, can hide a weak charge-density wave. For the sums over the Fermi surface, the phonons and their coupling were interpolated onto a much denser mesh.", "A transition temperature of zero means that none was found down to 0.1 K.", "The remaining notes are on the crystal's structure and ground state.", "r²SCAN puts the magnetic metals Cr, Fe and Co too low in energy beside many of their compounds, so one that has been made can seem unstable, most of all where that element is among its competing phases."], "caution": "Some of these results are doubtful; see the notes after them.", "values": {"electron_phonon_coupling_lambda": 0.22, "lambda_by_the_element_that_moves": {"Co": 0.08, "Ga": 0.08, "Al": 0.06}, "three_lowest_branches_share_of_lambda_percent": 12, "most_strongly_coupled_share_of_the_zone_that_gives_half_of_lambda_percent": 44, "superconducting_temperature_K": 0.0, "superconducting_temperature_at_other_mu_star_K": {"0.10": 0, "0.16": 0}, "superconducting_temperature_anisotropic_K": 0.0, "sommerfeld_coefficient_with_phonon_enhancement_mJ_per_K2_per_mol_of_formula_units": 3.7, "states_of_both_spins_at_fermi_level_per_eV_per_atom": 0.44, "plasma_energy_eV": 3.6, "root_mean_square_fermi_speed_1e6_m_per_s": 0.41, "coupling_weighted_logarithmic_mean_phonon_energy_meV": 23, "coupling_weighted_root_mean_square_phonon_energy_meV": 26, "lambda_times_mean_square_phonon_energy_meV2": 150, "phonon_energy_below_which_half_of_lambda_lies_meV": 25, "highest_phonon_energy_meV": 48}, "structure": {"cell": {"a": 7.764, "b": 4.02, "c": 5.644}, "sites": [["Co", "4c", 0.1134, 0.25, 0.0012], ["Ga", "4c", 0.3608, 0.25, 0.2532], ["Al", "4c", 0.3571, 0.25, 0.7427]], "relaxed_in": "r²SCAN", "starting_structure": "a calculated one from the Alexandria database"}, "ground_state": {"method": "r²SCAN", "program": "dft", "energy_above_hull_meV_per_atom": 95, "magnetic_order": "none"}, "notes_on_the_results": {"notes": ["With an eighth of the points on the mesh for the Fermi surface, λ comes out within 1%. The full mesh's density of states is within 3% of the converged one. The phonons' own mesh wasn't refined. At q = (0.5, 0, 0), q = (0.5, 0, 0.5), q = (0.5, 0.5, 0) and q = (0.5, 0.5, 0.5) in the reciprocal axes of the cell that is given, where a distortion would double the primitive cell, the phonons are merely interpolated, so an instability there could be missed."]}, "run_times": {"this_property": ["r²SCAN single point, 2 runs (12 atoms): 8 s (48 k-points) and 39 s (480 k-points) on 4 vCPUs (Intel Xeon).", "r²SCAN relaxation (12 atoms, 210 k-points, 2 steps): 9 s on 16 vCPUs (Intel Xeon).", "r²SCAN DFPT electron–phonon coupling with its ground state, Boltzmann resistivity and Eliashberg equations (12 atoms, 216 k-points, 8-point q-mesh, 4,096-point fine k- and q-mesh): 1.7 h on 60 vCPUs (Intel Xeon).", "Together these used 104 vCPU-hours."]}}